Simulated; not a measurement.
{"step": "H in the O vacancy → the vacancy + H on a nearby anion, in a cell of charge +1, on a path that also includes another move of the atoms", "site": "a vacancy of O", "place": "5.2 Å into the amorphous Al₂O₃ from interface 1, amorphous InGaZn₄O₇ under amorphous Al₂O₃", "stack": "amorphous Al₂O₃ on amorphous InGaZn₄O₇", "model": "The clean cell has 273 atoms and is 11.0 × 11.0 Å in the plane. It repeats 14 Å of amorphous InGaZn₄O₇ and 11 Å of amorphous Al₂O₃, with no vacuum. The periodic stack has 14 Å of amorphous InGaZn₄O₇ and 11 Å of amorphous Al₂O₃, with two abrupt interfaces and no hydrogen. Both glasses were melted and quenched together, with walls to keep their cations from mixing, on the learned potential NEP89, and then annealed on the learned potential PET-MAD, while a restraint kept the layers from polarising along the normal. This one was chosen from 10 that r²SCAN relaxed, by their energies, gaps, built-in fields and odd coordinations. r²SCAN aged it by keeping whichever of 490 local disturbances lowered it, and relaxed its atoms and its period at a fixed area. The disorder of so small a cell leaves a built-in field of about 0.6 V/nm in the amorphous Al₂O₃, in r²SCAN. It is one model of many possible local structures.", "method": "Plane-wave PAW DFT in our DFT code, with waves that fade out about a cutoff of 510 eV and end at 561, the one k-point (¼, ¼, ¼) and 0.01 eV of Gaussian smearing. A model of springs sketched routes for this step, with its possible partners and the sides from which they meet. A learned potential followed those, and proposed 4 routes. The meta-GGA r²SCAN took a single point at each one's top, and relaxed the ends of each, with all atoms free in a fixed lattice. It ran a climbing-image nudged elastic band of five inner images on 3 of them, and the one with about the lowest top is given, with a preference for the named bonds and for low ends. The values in the screened hybrid HSE06 and the double range-separated hybrid HISS are single points on r²SCAN's structures. A charge's periodic images are removed by this study's own solution of Komsa and Pasquarello's model for layered dielectrics. A band edge is the bulk's in the same functional, lined up by the potential in its layer. Every functional's start, top and end were solved with a search for lower electronic states. This is one step at one site of one model, and another mechanism can be lower. The energies have no vibrations, tunnelling or temperature.", "known_errors": "Against 10 measured activation energies of H₂'s reaction with dangling bonds and of the H's loss, with zero-point terms, HSE06 was 0.35 eV off on average (16% of their size). That missed our marks, but beat predicting no change between like cases. The others' mean misses were: HISS 0.36 eV (17%), r²SCAN 0.39 eV (18%). At the Si and Ge of a channel, its barriers counted from H₂ in the gas were on average 0.33 eV too low (21%), and its energies to free an H atom 0.48 eV too high (18%). Some of the measured barriers count from H₂ dissolved in the oxide, which could move that first error by 0.1 eV (6%) either way. Those are all in Si, SiGe, SiC or SiO₂, and no other material's, passivant's or step's energy was checked. In 162 cases drawn at random, a wider search from another seed found a top over 0.1 eV lower in r²SCAN for 11, by up to 1.05 eV (65% of its barrier). In 124 cases, VASP's r²SCAN barrier on the same structures differed by 0.01 eV on average (0.9%).", "notes": ["In r²SCAN the path from the end has to climb at least 0.51 eV out of a well past the top, which is more than its barrier. So no rate is given that way.", "In r²SCAN the path passes a well of at least 0.51 eV, so it is more than one step, and only one of its tops was climbed.", "The hybrids' values are single points on r²SCAN's path.", "In r²SCAN another route's end, with the products placed otherwise, lies 0.57 eV under this one's, so the barrier from there is that much higher.", "In HSE06, HISS and r²SCAN the top has an electron in the stack's own bands, or on atoms further from the site. Its energy then may depend on this thin cell, so no barrier or reaction energy uses it."], "conventions": "The reaction energy is the end's less the start's. Each is this route's own local minimum, with the reactants or the products side by side, and their lowest form can lie well under it. Atoms keep their numbers in the clean stack, but for added ones and the site's own H, which follow those, and z runs across the layers. Each near atom is given in one periodic image, so a bond may cross the cell's edge. An IAO charge is an atom's charge in our DFT code's intrinsic atomic orbitals. This thin cell's gap is wider than the bulk's, so it can hold a carrier on atoms that it would leave in a thick layer.", "bonds_in_r²SCAN": {"broken": ["Al160–O243", "Al160–H274", "Al190–O238", "Al190–H274"], "formed": ["O70–Al164", "Al194–O243", "O199–H274"]}, "reaction_energy_eV": {"HSE06": 2.58, "HISS": 2.94, "r²SCAN": 2.71}, "paths": {"r²SCAN": {"note": "These energies are of the electronic state that the band followed. With the atoms unmoved, the search for lower states lowered the top by 0.23 eV. Only the start, top and end were searched.", "distance_along_it_angstrom": [0.0, 1.24, 2.32, 3.15, 4.5, 5.36, 6.15], "uncorrected_energy_eV": [0.0, 1.21, 0.96, 0.7, 2.93, 2.78, 2.65], "lengths_angstrom": {"O70–Al164": [2.7, 2.58, 2.54, 2.53, 2.5, 2.49, 2.23], "Al160–O243": [1.97, 1.98, 1.84, 1.85, 2.77, 3.18, 3.35], "Al160–H274": [1.72, 1.58, 2.27, 2.45, 2.25, 2.28, 2.31], "Al190–O238": [1.95, 1.87, 1.79, 1.8, 2.68, 2.7, 2.48], "Al190–H274": [1.72, 2.57, 3.32, 3.73, 3.39, 3.36, 3.44], "Al194–O243": [3.49, 3.67, 3.77, 3.72, 3.23, 2.49, 2.0], "O199–H274": [2.57, 1.96, 0.98, 1.0, 1.0, 1.01, 1.01], "O220–H274": [2.5, 2.27, 1.95, 1.55, 1.57, 1.53, 1.52]}}}, "hydrogen's_vibrations_in_r²SCAN": {"moving_atoms_with_all_others_held": ["H274"], "harmonic_modes_per_cm": {"start": [811, 1226, 1801], "top": [994, 1154, 2851], "end": [1046, 1216, 2701]}, "note": "The top's unstable mode needs atoms that are held here, so it isn't among these, and the top's zero-point term keeps a mode too many.", "zero_point_energy_to_add_eV": {"barrier": {"H": 0.072, "D": 0.051}, "reverse_barrier": {"H": 0.002, "D": 0.002}, "reaction_energy": {"H": 0.07, "D": 0.049}}}, "electrons_in_HSE06": {"gap of amorphous InGaZn₄O₇, eV": 2.47, "start": {"iao_charges": {"H274": -0.27, "Al160": 1.27, "Al190": 1.24, "Al174": 1.35, "O220": -0.89}, "localised orbitals over the valence edge of amorphous InGaZn₄O₇": [{"eV": -0.44, "spin": "both", "filling": 1.0, "largest_shares": {"H274": 0.23, "O263": 0.1, "O137": 0.1, "O243": 0.08}}]}, "top": {"iao_charges": {"H274": 0.37, "Al160": 1.04, "Al190": 1.17, "Al174": 1.32, "O220": -0.87}, "hirshfeld_spins": {"Al160": 0.28, "Al190": 0.15, "O243": 0.1, "In18": -0.05}}, "end": {"iao_charges": {"H274": 0.37, "Al160": 0.93, "Al190": 1.08, "Al174": 1.18, "O220": -0.87}, "localised orbitals over the valence edge of amorphous InGaZn₄O₇": [{"eV": 0.95, "spin": "both", "filling": 1.0, "largest_shares": {"Al160": 0.28, "Al190": 0.18, "Al174": 0.09, "O243": 0.09}}]}}, "ends_in_r²SCAN": {"start": [{"atom": "H274", "bonds_angstrom": {"Al160": 1.72, "Al190": 1.721}, "bond_angles_degrees": [140.0]}, {"atom": "Al160", "bonds_angstrom": {"H274": 1.72, "O134": 1.8, "O268": 1.81, "O220": 1.82, "O243": 1.969}}, {"atom": "Al190", "bonds_angstrom": {"H274": 1.721, "O263": 1.774, "O272": 1.796, "O196": 1.802, "O238": 1.951}}, {"atom": "Al174", "bonds_angstrom": {"O243": 1.764, "O213": 1.767, "O211": 1.772, "O246": 1.796}, "bond_angles_degrees": [93.0, 95.6, 99.9, 107.7, 114.0, 137.7]}, {"atom": "O220", "bonds_angstrom": {"Al162": 1.774, "Al179": 1.794, "Al160": 1.82}, "bond_angles_degrees": [114.2, 119.7, 125.2]}], "end": [{"atom": "H274", "bonds_angstrom": {"O199": 1.013}}, {"atom": "Al160", "bonds_angstrom": {"O134": 1.759, "O268": 1.812, "O220": 1.849}, "bond_angles_degrees": [85.0, 106.2, 111.7]}, {"atom": "Al190", "bonds_angstrom": {"O272": 1.764, "O196": 1.773, "O263": 1.778}, "bond_angles_degrees": [103.9, 112.5, 124.4]}, {"atom": "Al174", "bonds_angstrom": {"O243": 1.783, "O213": 1.818, "O246": 1.84, "O211": 1.842}, "bond_angles_degrees": [84.3, 86.8, 95.2, 96.7, 119.7, 144.8]}, {"atom": "O220", "bonds_angstrom": {"Al162": 1.823, "Al179": 1.838, "Al160": 1.849}, "bond_angles_degrees": [113.9, 115.6, 124.0]}]}, "near_atoms_in_r²SCAN_angstrom": {"start": {"H274": [1.18, -1.62, 0.58], "O199": [0.22, 0.76, 0.77], "O220": [-0.33, -1.05, -1.34], "Al160": [-0.26, -2.33, -0.04], "Al183": [1.99, 0.73, 0.38], "Al176": [-1.21, 1.78, 0.13], "Al193": [0.5, 0.29, 2.51], "Al162": [1.14, -0.66, -2.26], "O73": [2.44, -0.14, -1.1], "O256": [-2.59, 0.49, -0.43], "Al179": [-1.99, -0.51, -1.76], "O216": [-0.57, 2.32, -1.4], "O263": [2.26, -0.12, 1.91], "O268": [-1.27, -2.11, 1.44], "Al190": [2.37, -1.89, 1.79], "O222": [0.9, 0.78, -3.22], "O134": [-1.63, -3.4, -0.52], "O213": [1.62, -2.27, -2.86], "O137": [-2.78, -1.89, -2.33], "O243": [1.14, -3.68, -0.3], "Al182": [-2.58, -3.33, 1.07], "Al174": [2.3, -3.24, -1.55], "O272": [1.48, -3.35, 2.35], "O196": [3.91, -2.61, 1.2], "Al171": [1.05, -4.6, 1.23], "O238": [3.06, -2.03, 3.61], "Al194": [2.75, 4.69, -1.96], "Al164": [4.98, 2.79, -1.8], "O70": [3.11, 3.82, -3.45]}, "top, those over 0.1 Å from the start": {"H274": [0.0, 0.0, 0.0], "O199": [0.23, 0.7, 0.68], "O220": [-0.37, -0.89, -1.25], "Al160": [-0.4, -2.21, 0.04], "Al183": [2.19, 0.65, 0.37], "Al176": [-1.3, 1.94, 0.13], "Al193": [0.57, 0.12, 2.52], "Al179": [-2.06, -0.43, -1.77], "O263": [2.15, -0.46, 1.73], "O268": [-1.41, -1.98, 1.49], "Al190": [2.22, -2.24, 1.25], "O137": [-2.67, -1.9, -2.33], "O243": [1.9, -3.76, -0.07], "Al174": [2.49, -3.21, -1.6], "Al171": [1.17, -4.72, 1.26], "O238": [3.1, -2.14, 3.78], "O70": [3.18, 3.79, -3.36]}, "end, those over 0.1 Å from the start": {"H274": [-0.03, -0.01, -0.05], "O199": [0.21, 0.69, 0.63], "O220": [-0.36, -0.89, -1.25], "Al183": [2.18, 0.66, 0.36], "Al176": [-1.3, 1.93, 0.09], "Al193": [0.47, 0.18, 2.51], "Al179": [-2.06, -0.43, -1.78], "O263": [2.1, -0.41, 1.74], "Al190": [2.29, -2.13, 1.35], "O134": [-1.52, -3.44, -0.54], "O243": [2.24, -4.54, -0.29], "Al174": [2.41, -3.21, -1.46], "O272": [1.57, -3.45, 2.28], "Al171": [1.31, -4.81, 1.21], "O238": [3.11, -2.13, 3.69], "Al194": [2.71, 5.01, -1.58], "Al164": [4.78, 2.95, -1.87], "O70": [3.18, 3.88, -3.12]}}, "other_routes_in_r²SCAN": ["Its top lies 0.33 eV over the given one's.", "Its top lies 0.46 eV over the given one's."], "run_times": ["r²SCAN relaxation in our DFT code (273 atoms): 41 s on 16 vCPUs (AMD EPYC).", "r²SCAN single point with a search for lower states in our DFT code, 4 runs (273 atoms): 156 to 1,142 s each on 16 vCPUs (AMD EPYC).", "sketches of the reaction's routes from a model of springs: 5 s on 2 vCPUs (AMD EPYC).", "searches for saddles and their ends with a learned potential, and not DFT (273 atoms): 36 s on one shared H100.", "r²SCAN single point in our DFT code, 4 runs (273 atoms): 61 to 173 s each on 16 vCPUs (AMD EPYC, Intel Xeon).", "r²SCAN relaxation of a reaction's end in our DFT code, 8 runs (273 atoms): 131 to 359 s each on 16 vCPUs (AMD EPYC).", "r²SCAN elastic band in our DFT code, 3 runs (273 atoms): 1,335 to 5,461 s each on 16 vCPUs (AMD EPYC, Intel Xeon).", "HSE06 single point with a search for lower states in our DFT code, 4 runs (273 atoms): 37 to 180 s each on one H200.", "HISS single point with a search for lower states in our DFT code, 2 runs (273 atoms): 59 to 154 s each on one H100.", "HISS single point with a search for lower states in our DFT code, 2 runs (273 atoms): 55 to 60 s each on one H200.", "r²SCAN displacements of hydrogen in our DFT code, 3 runs (273 atoms): 177 to 220 s each on 16 vCPUs (AMD EPYC)."]}